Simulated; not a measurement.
{"formula": "La3Cu2Al2", "space_group": "Immm", "property": "Bader charges", "method": {"name": "r²SCAN, with Bader's analysis of the density", "program": "our DFT code", "known_error": "In our tests on over 100 crystals, our DFT code's and VASP's mean charges of an element differed by 0.01 e in the median, and by about 0.3 e at most, in perchlorates, where our DFT code's match a calculation with all the electrons."}, "notes": ["Sites are numbered by element in the order of the structure's list, and are given only where an element's atoms differ by 0.05 e or more.", "A Bader charge is not an oxidation state: in a salt it's usually smaller, and in an alloy it also counts how the atoms share the space.", "Our own script averages the atoms' charges, and gives any maximum of the density on a bond between two like atoms of a non-metal or metalloid to those atoms.", "Electrons between the atoms, as in an electride, count as an atom's unless the density has a maximum there."], "structure": {"cell": {"a": 3.832, "b": 4.554, "c": 20.001}, "sites": [["La", "2a", 0, 0, 0], ["La", "4j", 0.5, 0, 0.3116], ["Cu", "4i", 0, 0, 0.4352], ["Al", "4j", 0.5, 0, 0.1324]], "relaxed_in": "r²SCAN", "starting_structure": "a calculated one from the Alexandria database"}, "values": {"mean_charges_e": {"La": 1.14, "Cu": -1.01, "Al": -0.71}, "charges_of_unlike_sites_e": {"La1": 1.39, "La2": 1.02}, "mean_basin_volumes_Å3": {"La": 25.9, "Cu": 22.4, "Al": 26.0}}, "ground_state": {"method": "r²SCAN", "program": "our DFT code", "energy_above_hull_meV_per_atom": 79, "magnetic_order": "none"}, "run_times": {"this_property": ["Our DFT code, r²SCAN single point with Bader charges (7 atoms, 560 k-points): 33 s on 4 vCPUs (Intel Xeon)."]}}